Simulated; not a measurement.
{"formula": "Ga2O3", "space_group": "C2/m", "property": "point defect", "of": {"defect": "Cr on Ga's site", "site": ["Ga", "4i", 0.3413, 0, 0.1855]}, "method": {"name": "r²SCAN supercell at one k-point, searched from several starting structures in PBEsol, corrected for its size, and set against HSE06's band edges, with the energies of the states that are stable or nearly so from a larger supercell of 160 atoms", "program": "VASP 6.6.1, with our DFT code for the band edges and the permittivity, and pydefect 0.10.1 for the correction", "known_error": "Twenty-nine levels of Ti to Cu, nearly all in tetrahedral semiconductors, were 0.2 eV from measured ones on average, but both in gaps of over 3.5 eV were 0.8 too high; formation energies were 0.5 eV off for Schottky and Frenkel pairs, nearly all in halides, and a like calculation of neutral oxygen vacancies was 0.8 eV off; those tests had no larger supercell. This method failed a later check on 3d metals on a host atom's site, though it would have passed without the cases in Ge. It missed 8 of 35 measured levels, and we allowed at most a fifth. With each missed one put at a band edge, it was off by 19% of the gap on average, and a guess of mid-gap by 23%. That leaves out 10 more, which it hadn't been run for. Of the 19 in hosts other than Ge it missed 1, and was off by 10%, against that guess's 24%."}, "notes": ["The remaining notes are on the crystal's structure and ground state.", "The gap in r²SCAN is typically 20 to 30% too narrow, by our tests."], "caution": "Some of these results are doubtful; see the notes after them.", "values": {"host_band_gap_eV": 4.18, "stable_charges": [2, 1, 0], "transition_levels": [{"charges": "+2/+1", "above_valence_band_eV": 0.59, "below_conduction_band_eV": 3.59}, {"charges": "+1/0", "above_valence_band_eV": 1.67, "below_conduction_band_eV": 2.51}], "formation_energy_with_fermi_level_at_valence_band_top_eV": {"+3": -2.17, "+2": -2.29, "+1": -1.7, "0": -0.03}, "formation_energy_with_fermi_level_in_mid_gap_eV": -0.03, "growth_for_these_energies": {"favours_the_defect": "most", "chemical_potentials_from_elements_at_0_K_eV": {"Cr": -4.44, "Ga": -3.57}, "in_equilibrium_with": ["solid Cr₂O₃ from the Materials Project"]}, "unpaired_electrons": {"+2": 1, "+1": 2, "0": 3}, "capture_of_a_carrier": {"charge_before": 1, "captures": "electron", "zero_phonon_line_eV": 2.51, "relaxation_energy_eV": 0.83, "mean_phonon_energy_meV": 81, "huang_rhys_factor": 10.1, "classical_barrier_to_nonradiative_capture_eV": 0.86, "emission_peak_if_radiative_eV": 1.68, "emission_width_at_300_K_eV": 0.64}}, "structure": {"cell": {"a": 12.255, "b": 3.039, "c": 5.808, "beta": 103.81}, "sites": [["Ga", "4i", 0.0905, 0, 0.2948], ["Ga", "4i", 0.3413, 0, 0.1855], ["O", "4i", 0.1642, 0, 0.6092], ["O", "4i", 0.1733, 0, 0.0635], ["O", "4i", 0.4963, 0, 0.7562]], "relaxed_in": "r²SCAN", "starting_structure": "a measured one from the Crystallography Open Database"}, "ground_state": {"method": "r²SCAN", "program": "our DFT code", "energy_above_hull_meV_per_atom": 0, "magnetic_order": "none"}, "notes_on_the_results": {"notes": ["Charges from +3 to −1 were calculated, in a supercell of 80 atoms whose images lie 9.5 Å apart. There, at one mean-value k-point, away from Γ, VASP relaxed 90 defect structures with PBEsol, and then, with r²SCAN, the best at each charge that the defect held. A relaxation stops, often at its first step in the second functional, once it is predicted to gain under 4 meV more in the first or 8 meV in the second, and that gain is counted. One that runs out of steps may have up to 50 meV left. The size correction (after Kumagai and Oba) uses a static permittivity of 10.0 to 12.4 by axis. Each of two sites of Ga had its own search through the charges. The numbers here are for the site Ga2, on which the defect costs least in r²SCAN, to within 0.05 eV, at a charge of 0.", "Aligned by the mean electrostatic potential, HSE06's valence-band top lies 0.85 eV below r²SCAN's, and its conduction-band bottom 0.33 eV above r²SCAN's, whose gap is 3.00 eV with the supercell's settings. Unless it is said below, a deep level stays put while those edges move, so its depth changes by that edge's shift.", "With r²SCAN, VASP also relaxed the states that are stable or nearly so in a larger supercell, of 160 atoms whose images lie 12.2 Å apart, and corrected them likewise. That changed their energies by −0.05 eV at +3, −0.04 eV at +2, −0.01 eV at +1 and −0.01 eV at 0. The results include those changes, while the structures, the relaxation that follows a capture and any other state's energy are the first cell's. Counting from the valence-band top, the first cell alone gave (+2/+1) at 0.56 eV; (+1/0) at 1.67 eV.", "At a charge of +2, with one unpaired electron and 75% of the atoms' spin on one Cr, it has 6 O at 1.80 to 2.04 Å, where Ga had 6 O at 1.94 to 2.08 Å. At a charge of +1, with two unpaired electrons and 90% of the atoms' spin on one Cr, it has 6 O at 1.85 to 2.03 Å, where Ga had 6 O at 1.94 to 2.08 Å. At a charge of 0, with three unpaired electrons and 96% of the atoms' spin on one Cr, it has 6 O at 1.96 to 2.05 Å, where Ga had 6 O at 1.94 to 2.08 Å.", "At a charge of +1 the defect can capture an electron from the conduction-band bottom, which frees 2.51 eV. The atoms then move, by 1.1 amu^½ Å in mass-weighted distance, and give 0.83 eV to phonons, so the emission peaks at 1.68 eV. Of that relaxation, 0.36 eV is the correction for the cell's size, mostly for the ions' polarisation beyond it. The motion and its forces are only those within the cell. By the forces that set off that motion, the phonons' mean energy is 81 meV, and so the Huang–Rhys factor is 10. That makes the band 0.61 eV wide at half its height in the cold, and 0.64 eV at 300 K. The two states' parabolas cross 0.86 eV up, which is the classical barrier to capture without light. Any error in HSE06's gap passes into these energies. Stiff modes rule the phonons' mean energy, so the Huang–Rhys factor is a lower bound. This isn't the light of a transition within Cr's own d or f shells, which wasn't calculated. In our tests in GaN, this method's emission peaks were 0.15 to 0.9 eV too low.", "At a charge of +1 and −1 at least one starting structure didn't settle, or rearranged the whole cell, and is left out. Where Cr has a partly filled d or f shell, its levels are less sure, since r²SCAN misplaces such a shell.", "The levels on the other site are only for information, and are from r²SCAN's energies in the first supercell, counted from HSE06's valence-band top. On Ga1 it costs 0.61 eV more in mid-gap, and has (+3/+2) at 0.74 eV; (+2/+1) at 1.49 eV; (+1/0) at 3.09 eV.", "With the Fermi level at the valence-band top, the formation energy is 7.53 eV at a charge of −1. By these runs that charge is never stable, and in a larger cell the defect may not keep it.", "O₂ is taken as no richer than at 1000 K and 1 bar, and all else is at 0 K. With the Fermi level less than 1.70 eV above the valence-band top its energy is below zero, so it would form until it had pushed the Fermi level back. When neutral it costs about nothing, so it mixes freely with the host.", "At a charge of +3, where it isn't stable, the last carriers may be the band's own, which only so small a cell holds near the defect. The size correction reaches 1.8 eV in the first supercell, so the energy at a charge of +3 is less sure. The level (+2/+1) lies inside r²SCAN's own valence band, and would leave the gap if it moved with that edge to HSE06's. By this method, the last hole at a charge of +2 is bound hardly more deeply, if at all, than one that traps itself in the perfect crystal, which gains 0.68 eV with its self-interaction avoided. So it may belong or pass to the host, and that charge may not be stable. Only the nearest neighbours are listed, so longer bonds may be left out. An element's sites are numbered in the order in which the structure lists them. HSE06 often makes so wide a gap too narrow, by a few tenths of an eV or, in the widest, by over 2 eV, so levels may lie further from one edge or both than is given, and one just inside the true gap may be missed. The edges' error also passes into the formation energies of charged states, and of those with a shallow or localised carrier."]}, "run_times": {"this_property": ["Our DFT code, r²SCAN single point (10 atoms, 96 k-points): 14 s on 4 vCPUs (Intel Xeon).", "Our DFT code, HSE06 single point with band energies (10 atoms, 72 k-points, bands at 5 k-points): 32 s on 16 vCPUs (Intel Xeon).", "Our DFT code, r²SCAN single point with band energies (10 atoms, 200 k-points, bands at 4 k-points): 5 s on 4 vCPUs (Intel Xeon).", "Our DFT code, r²SCAN DFPT Γ-point phonons, permittivity and Born charges with their ground state (10 atoms, 96 k-points, 96-point k-mesh for the density and further k-points of its own for the field's response): 20 s on 16 vCPUs (Intel Xeon).", "pydefect, finite-size charge corrections, 66 runs: 2 to 3 s each on 4 vCPUs, summing to 2.5 min.", "Its runs, timed or not, include those on the perfect crystal, and any on an element, but not those behind its hull of competing phases."]}}